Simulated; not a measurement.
{"formula": "MgAgGa3", "space_group": "P2_1/m", "property": "Bader charges", "method": {"name": "r²SCAN, with Bader's analysis of the density", "program": "our DFT code", "known_error": "In our tests on over 100 crystals, our DFT code's and VASP's mean charges of an element differed by 0.01 e in the median, and by about 0.3 e at most, in perchlorates, where our DFT code's match a calculation with all the electrons."}, "notes": ["Sites are numbered by element in the order of the structure's list, and are given only where an element's atoms differ by 0.05 e or more.", "A Bader charge is not an oxidation state: in a salt it's usually smaller, and in an alloy it also counts how the atoms share the space.", "Our own script averages the atoms' charges, and gives any maximum of the density on a bond between two like atoms of a non-metal or metalloid to those atoms.", "Electrons between the atoms, as in an electride, count as an atom's unless the density has a maximum there."], "caution": "The crystal's structure or ground state is in some doubt; see the notes after the results.", "values": {"mean_charges_e": {"Mg": 1.57, "Ag": -0.74, "Ga": -0.28}, "charges_of_unlike_sites_e": {"Ga1": -0.55, "Ga2": -0.14}, "mean_basin_volumes_Å3": {"Mg": 7.0, "Ag": 23.3, "Ga": 20.0}}, "structure": {"cell": {"a": 5.401, "b": 5.404, "c": 6.361, "beta": 103.76}, "sites": [["Mg", "2e", 0.1672, 0.25, 0.1681], ["Ag", "2e", 0.6249, 0.25, 1.0003], ["Ga", "2e", 0.9001, 0.25, 0.7065], ["Ga", "4f", 0.3219, 0.0093, 0.6329]], "relaxed_in": "r²SCAN", "starting_structure": "a calculated one from the Alexandria database"}, "ground_state": {"method": "r²SCAN", "program": "our DFT code", "energy_above_hull_meV_per_atom": 53, "magnetic_order": "none"}, "notes_on_the_results": {"notes": ["The remaining notes are on the crystal's structure and ground state.", "The crystal's relaxation moved far from the starting structure."]}, "run_times": {"this_property": ["Our DFT code, r²SCAN single point with Bader charges (10 atoms, 480 k-points): 17 s on 16 vCPUs (AMD EPYC)."]}}